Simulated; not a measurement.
{"formula": "YRhTeO6", "space_group": "P-31c", "property": "large polarons", "method": {"name": "r²SCAN, by Fröhlich's model and Feynman's solution of it, from the band masses, the Born charges and the vibrations at Γ", "program": "dft", "known_error": "In our tests on six simple semiconductors and halides, the electrons' coupling lay within 20% of the value that follows from measurements in five (listed by Devreese, arXiv:cond-mat/0004497) and was half of it in CuCl (whose measured phonon we took from memory), and holes, edges of d or f bands and compounds of Pb, Bi or Po weren't tested."}, "notes": ["Spin–orbit coupling is left out. Where an edge is made of the levels of Te, other than s levels, it can change that carrier's mass severalfold, and the other values change with the mass.", "Masses are in electron masses, at the polar phonons' energy from each band edge, and α is the Fröhlich coupling. The model leaves out short-range forces, which can trap a carrier whatever its α.", "Here k is in the reciprocal vectors of the cell that is given.", "The remaining notes are on the crystal's structure and ground state.", "In our tests on compounds of Rh, Ir, Pd, Pt or Au with oxygen or a halogen, the gap in r²SCAN was typically 30 to 50% narrower than HSE06's, which may itself be too wide."], "values": {"electron_frohlich_coupling": 4.66, "electron_polaron_binding_meV": 285, "electron_polaron_mass_m_e": 18, "hole_frohlich_coupling": null, "hole_polaron_binding_meV": null, "hole_polaron_mass_m_e": null, "mean_longitudinal_polar_phonon_meV": 57}, "structure": {"cell": {"a": 5.188, "c": 9.68}, "sites": [["Y", "2b", 0, 0, 0], ["Rh", "2c", "1/3", "2/3", 0.25], ["Te", "2d", "2/3", "1/3", 0.25], ["O", "12i", 0.0137, 0.3637, 0.6392]], "relaxed_in": "r²SCAN", "starting_structure": "a guess, made by putting other elements into another crystal's structure, and relaxing or resizing it with learned potentials"}, "ground_state": {"method": "r²SCAN", "program": "dft", "energy_above_hull_meV_per_atom": 0, "magnetic_order": "none"}, "notes_on_the_results": {"notes": ["ε∞ is 4.66 and ε₀ is 12.2, and 1/ε∞ − 1/ε₀, as a mean over directions, is 0.134. The longitudinal polar modes that screen most lie between 25 and 88 meV. One mean stands for them only roughly.", "Electrons, at a point near k = (0.58, −0.21, 0.4): the conductivity mass is 5.2, and α uses ⟨√m⟩² = 4.6. Summed over the polar modes, α is 4.66, and with a mean phonon of 57 meV the length √(ħ/2mω) is 3.8 Å. The polaron is bound by 285 meV, and its mass is 18. By direction and band, the masses run from about 2.6 to 8.4 or more, so one mass stands for them only roughly. So heavy a carrier, with so short a length, may really be a small polaron, which this model doesn't describe. Another valley at Γ, 0.15 eV further from the gap, is left out.", "Holes, at a point near k = (0.5, 0, 0.3): the conductivity mass is 7.5, and α uses ⟨√m⟩² = 11, over 2 bands. Summed over the polar modes, α is 7.13, and with a mean phonon of 57 meV the length √(ħ/2mω) is 2.4 Å. The polaron is bound by 475 meV, and its mass is 210. With the band's anisotropy, the coupling adds to the polaron's mass, to first order, as α = 9.24 would in a round band. The bands' mixing, which is left out, would make the polaron heavier. By direction and band, the masses run from about 1.8 to 38 or more, so one mass stands for them only roughly. The polaron's binding and mass are unsure, since so strongly coupled a carrier may well trap itself and hop, which a large polaron's model doesn't describe. Many carriers would lie further from the edge than the band was followed, so the conductivity mass and the polaron's mass are rough. None of these numbers for the holes counts as a value, since in some directions their band turns back short of the energy at which its mass is fitted, so that the fitted masses jump from one direction to the next, and since in r²SCAN another valley at a point near k = (0.51, −0.25, 0.43), or a flat stretch of the band, lies within 0.05 eV of their edge, and the model leaves that out.", "Each band within 0.12 eV of an edge is calculated out to 0.4 Å⁻¹ from it, and interpolated smoothly between the calculated directions. The conductivity mass is from the carriers' mean squared speed in those bands, by Boltzmann's weights. Their kT is set to two fifths of the phonons' energy, so that a parabolic band's current would be carried at that energy.", "For the coupling and the range of masses, a band is taken as a parabola in each direction, which understates α and the polaron's mass where it flattens further out. Where it doesn't reach the phonons' energy, the parabola is fitted where it comes nearest to that, and is rough. In the coupling, a split-off band counts by its Boltzmann factor at 300 K, or is left out if it's over 0.04 eV away and flat in some direction. A polaron's mass is the conductivity mass times the factor that Feynman's whole solution gives for the ellipsoid that best fits its band."]}, "run_times": {"this_property": ["r²SCAN DFPT Γ-point phonons, permittivity and Born charges with their ground state (18 atoms, 75 k-points, further k-points of its own for the field's response): 33 s on 16 vCPUs (AMD EPYC).", "r²SCAN single point with band energies, 2 runs (18 atoms, 48 k-points): 16 s (bands at 196 k-points) and 41 s (bands at 393 k-points) on 16 vCPUs (Intel Xeon).", "r²SCAN single point with band energies, 6 runs (18 atoms, 48 k-points): from 5 s (bands at 1 k-point) to 13 s (bands at 12 k-points) on 4 vCPUs (Intel Xeon), summing to 53 s.", "Together these used 28 vCPU-minutes."]}}